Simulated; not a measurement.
{"material": "amorphous SiO₂/largely crystalline HfO₂ with an oxide layer of 75% Ce and 25% Sr", "family": "dipole layers between amorphous silica and largely crystalline hafnia", "design": {"dopant": "Sr", "codopant": "Ce", "share": 75}, "added_cations_1e14_per_cm2": {"Ce": 5.44, "Sr": 1.81}, "method": "Learned potentials made this structure. NEP89 quenched the two films, and PET-MAD relaxed them, and then, with every mass set to 25 u, melted the middle of the stack at 5000 K, held it at 3200 K for 4.5 ps, cooled it to 1400 K in 9 ps and then to 100 K, and relaxed it. r²SCAN at 500 eV (PAW, Γ point, dipole correction) then relaxed it for up to 12 steps, towards 0.12 eV/Å. Atoms tagged 0 stayed where the potentials put them, and those tagged 2 moved as one body. The undoped stacks' and crystalline oxides' values were calculated beforehand in the DFT code, with the same PAW files. A threshold shift is the vacuum step of a blank, which is the same stack with a layer of HfO₂, less this stack's.", "check_against_measurements": "This method missed its check: for six elements, differences between mean shifts were 0.32 V off, where 0.25 was allowed and predicting no change gives 0.44. That supports a large change's direction, and not its size. The other quantities are unchecked. No measured shift was compared for Ce. Measured with Sr alone, in other stacks: the most negative of five caps of unknown dose (Kirsch et al., Applied Physics Letters, 2008), whose shifts were 0.25 to 0.6 V in size (Sivasubramani et al., VLSI Symposium 2007).", "limits": "There is no silicon channel, gate metal or fixed charge, and the layer was put at the interface by hand. The potentials have no explicit long-range electrostatics. PET-MAD's energies favour large dipoles more than r²SCAN's do, so it probably exaggerates differences between layers. The slab's free faces can set its gap. The melt's height is fixed by an assumed volume for each oxide, which the added thickness mostly repeats.", "note": "This is one small glass. Its step scatters from glass to glass by 0.6 to 1.2 V, depending on the layer, so only the mean of many is a prediction. A state's shares are as the DFT code divides it among the atoms, and another division would give other shares.", "zero_of_the_shifts": "The blank only adds HfO₂ to HfO₂, which should shift nothing, yet its vacuum step lies 0.26 ± 0.05 V from that of the stack with no layer, for an unknown cause. So the zero of these shifts is unsure by about that much, and those from the blank were mostly more negative than the measured ones.", "threshold_shift_of_all_cells_V": {"mean": -0.599, "standard_error": 0.063, "cells": 122, "mean_from_the_stack_with_no_layer": -0.347}, "r2SCAN": {"vacuum_step_hafnia_less_silica_eV": -0.711, "slab_gap_eV": 0.857, "highest_filled_state_shares": {"O": 0.94, "Si": 0.05, "Hf": 0.0, "Ce": 0.0, "Sr": 0.01}, "lowest_empty_state_shares": {"O": 0.03, "Si": 0.0, "Hf": 0.0, "Ce": 0.97, "Sr": 0.0}, "threshold_shift_V": -0.205, "largest_force_left_eV_per_angstrom": 0.321, "dopants": {"Ce": {"effective_coordination_number": 5.64, "oxygen_bond_angstrom": 2.25, "share_of_its_oxygens_on_Si": 0.41, "share_of_its_oxygens_on_Hf": 0.59}, "Sr": {"effective_coordination_number": 5.11, "oxygen_bond_angstrom": 2.532, "share_of_its_oxygens_on_Si": 0.8, "share_of_its_oxygens_on_Hf": 0.3}}, "Si_O_Si_bridges": 40, "oxygens_on_one_Si": 16, "O_O_bonds": 0}, "structure_from_the_learned_potentials": {"cell_angstrom": [10.5, 10.5, 30.0], "elements": "O O O O O O O O O O Si O O Si O Si O Si Si Si O O Si O Si Si O O O O O O O O O Si Si Si Si O O O O Si Si Si Si O O O O O O Si O Si Si Si O Si Si O O O Si O O O O O O O O O Hf O O Hf O O O O Hf Hf O Hf Hf O O O O O O O Hf Hf Hf O O O Hf O O O O Hf O O O O O Hf Hf O O O O Hf O O O Hf Hf O O Hf Hf O O O Hf O Hf O O Hf Hf O Hf O Hf O O O O Ce O O O O O O Ce O Sr O Ce Sr Ce Ce O Ce O O O O", "tags": "1111110101100110011011001100011111101000000011001010110101000101010000002122121222221111211211111221122111122212122222112121221122222111112122111111111111111111111111", "positions_angstrom": [[5.748, 6.917, 13.374], [7.728, 8.551, 12.633], [9.444, 9.746, 11.025], [1.115, 0.627, 10.382], [9.698, 5.168, 11.285], [1.864, 8.502, 15.901], [4.453, 9.65, 6.989], [1.076, 0.558, 16.257], [8.537, 1.467, 6.54], [8.507, 7.3, 10.551], [2.382, 3.581, 13.009], [7.376, 3.233, 5.228], [0.946, 4.693, 7.229], [5.823, 2.361, 14.149], [5.669, 0.116, 10.774], [6.876, 3.673, 9.151], [5.668, 2.308, 6.752], [4.762, 0.234, 12.132], [1.291, 2.233, 10.613], [7.638, 4.477, 6.268], [7.398, 4.802, 10.215], [6.974, 2.134, 9.665], [7.037, 1.801, 6.013], [3.736, 7.984, 9.048], [0.618, 9.509, 16.302], [10.355, 10.273, 9.797], [4.227, 7.091, 6.641], [0.634, 2.072, 6.821], [2.06, 8.692, 7.123], [8.318, 5.222, 19.032], [1.976, 2.685, 14.284], [3.744, 4.417, 13.226], [6.621, 7.245, 17.259], [10.454, 2.732, 11.443], [1.183, 4.695, 12.801], [10.15, 5.696, 7.253], [10.226, 4.086, 12.336], [1.544, 3.213, 7.559], [5.978, 0.838, 9.4], [6.539, 0.26, 5.636], [0.088, 8.867, 8.955], [5.784, 6.479, 8.618], [7.687, 3.846, 7.766], [4.573, 2.698, 7.878], [6.157, 8.225, 12.487], [4.839, 7.058, 9.832], [0.469, 8.68, 7.373], [9.09, 5.178, 6.128], [5.761, 7.851, 10.927], [5.279, 3.87, 8.793], [5.395, 9.516, 13.047], [10.352, 9.984, 6.597], [2.492, 2.738, 11.592], [9.041, 8.323, 11.725], [9.738, 0.863, 8.728], [6.268, 0.386, 16.0], [5.798, 6.813, 7.011], [8.779, 5.777, 10.161], [4.536, 1.378, 8.834], [9.944, 0.983, 7.127], [3.575, 8.362, 7.459], [4.826, 10.219, 15.76], [6.461, 5.6, 6.182], [3.216, 0.052, 12.187], [6.073, 9.755, 6.852], [5.18, 1.687, 12.819], [9.519, 5.755, 8.746], [6.605, 8.215, 6.7], [3.15, 3.108, 7.218], [6.627, 10.364, 8.268], [1.504, 2.949, 9.146], [10.481, 7.232, 6.856], [4.735, 1.22, 22.955], [8.853, 6.541, 15.763], [1.233, 7.941, 24.345], [1.23, 9.195, 22.762], [9.982, 7.738, 20.981], [6.481, 5.357, 23.244], [1.452, 10.336, 19.18], [1.235, 6.47, 22.957], [6.481, 3.982, 24.715], [8.229, 9.197, 22.762], [9.982, 5.358, 23.245], [4.734, 2.69, 24.346], [6.683, 4.336, 16.747], [5.038, 3.336, 17.141], [1.274, 3.642, 20.548], [9.96, 10.258, 20.985], [8.232, 6.473, 22.955], [10.164, 2.458, 20.507], [6.401, 5.059, 21.062], [1.235, 3.944, 22.765], [3.037, 5.088, 21.044], [2.983, 7.783, 20.951], [10.068, 6.346, 19.538], [1.204, 8.974, 20.655], [3.021, 1.077, 19.548], [2.984, 1.542, 24.772], [2.982, 3.983, 24.723], [4.451, 7.544, 18.883], [8.269, 8.97, 20.594], [9.978, 1.544, 24.772], [2.984, 6.794, 24.773], [6.303, 2.421, 20.814], [8.091, 2.222, 18.931], [4.762, 3.759, 20.63], [4.243, 5.829, 10.684], [6.482, 9.234, 24.72], [8.233, 1.225, 22.946], [4.732, 6.472, 22.953], [3.007, 10.307, 21.161], [9.98, 0.107, 23.246], [6.428, 1.009, 19.332], [6.481, 6.791, 24.772], [9.982, 6.793, 24.771], [4.738, 9.196, 22.76], [4.729, 3.945, 22.764], [2.982, 0.108, 23.245], [6.504, 7.765, 20.489], [10.098, 5.043, 21.107], [1.231, 1.22, 22.962], [2.919, 6.385, 19.49], [4.734, 7.941, 24.344], [8.588, 7.665, 18.875], [2.983, 9.234, 24.714], [8.232, 2.691, 24.341], [4.739, 8.884, 20.604], [6.471, 10.242, 21.096], [8.232, 3.949, 22.759], [6.487, 1.54, 24.769], [8.231, 7.942, 24.346], [9.981, 3.985, 24.716], [6.485, 0.105, 23.244], [2.986, 2.543, 20.942], [6.155, 1.405, 17.288], [8.423, 8.244, 16.86], [6.52, 6.361, 19.007], [0.529, 5.118, 15.671], [1.232, 2.693, 24.349], [8.017, 10.226, 19.041], [2.983, 5.355, 23.249], [9.977, 9.235, 24.717], [1.257, 7.524, 19.12], [6.908, 1.341, 14.811], [3.229, 4.167, 16.899], [0.272, 6.894, 14.574], [4.697, 2.548, 15.308], [1.57, 2.363, 18.736], [7.345, 9.727, 16.259], [10.202, 7.667, 12.638], [4.587, 2.403, 18.944], [6.524, 3.771, 13.755], [8.523, 4.258, 15.694], [9.802, 2.898, 16.819], [4.49, 8.009, 16.375], [10.12, 9.379, 17.616], [10.009, 1.005, 18.727], [2.863, 0.414, 14.509], [8.223, 3.606, 20.545], [1.41, 3.262, 16.469], [4.876, 4.994, 18.942], [5.454, 5.08, 12.305], [1.222, 5.04, 19.064], [9.302, 4.053, 13.645], [9.953, 8.84, 15.299], [4.664, 10.31, 19.163]]}, "structure_after_r2SCAN": {"cell_angstrom": [10.5, 10.5, 30.0], "elements": "O O O O O O O O O O Si O O Si O Si O Si Si Si O O Si O Si Si O O O O O O O O O Si Si Si Si O O O O Si Si Si Si O O O O O O Si O Si Si Si O Si Si O O O Si O O O O O O O O O Hf O O Hf O O O O Hf Hf O Hf Hf O O O O O O O Hf Hf Hf O O O Hf O O O O Hf O O O O O Hf Hf O O O O Hf O O O Hf Hf O O Hf Hf O O O Hf O Hf O O Hf Hf O Hf O Hf O O O O Ce O O O O O O Ce O Sr O Ce Sr Ce Ce O Ce O O O O", "tags": "1111110101100110011011001100011111101000000011001010110101000101010000002122121222221111211211111221122111122212122222112121221122222111112122111111111111111111111111", "positions_angstrom": [[5.796, 6.872, 13.51], [7.74, 8.477, 12.61], [9.372, 9.769, 10.989], [1.096, 0.602, 10.37], [9.587, 5.137, 11.355], [1.937, 8.105, 15.29], [4.453, 9.65, 6.989], [1.239, 0.123, 16.1], [8.537, 1.467, 6.54], [8.478, 7.303, 10.489], [2.37, 3.5, 12.973], [7.376, 3.233, 5.228], [0.946, 4.693, 7.229], [5.735, 2.17, 13.826], [5.713, 0.027, 10.734], [6.876, 3.673, 9.151], [5.668, 2.308, 6.752], [4.651, -0.022, 11.969], [1.251, 2.202, 10.574], [7.638, 4.477, 6.268], [7.376, 4.821, 10.19], [6.964, 2.136, 9.681], [7.037, 1.801, 6.013], [3.736, 7.984, 9.048], [0.812, 9.088, 15.966], [10.334, 10.263, 9.787], [4.227, 7.091, 6.641], [0.634, 2.072, 6.821], [2.06, 8.692, 7.123], [8.93, 4.489, 18.433], [2.068, 2.552, 14.231], [3.66, 4.435, 13.193], [7.028, 6.894, 16.892], [10.393, 2.689, 11.371], [1.123, 4.582, 12.772], [10.15, 5.696, 7.253], [10.141, 3.983, 12.322], [1.544, 3.213, 7.559], [5.978, 0.838, 9.4], [6.539, 0.26, 5.636], [0.088, 8.867, 8.955], [5.784, 6.479, 8.618], [7.687, 3.846, 7.766], [4.573, 2.698, 7.878], [6.174, 8.119, 12.532], [4.787, 6.998, 9.808], [0.469, 8.68, 7.373], [9.09, 5.178, 6.128], [5.719, 7.631, 11.013], [5.279, 3.87, 8.793], [5.355, 9.402, 13.002], [10.352, 9.984, 6.597], [2.455, 2.656, 11.568], [9.03, 8.32, 11.655], [9.738, 0.863, 8.728], [6.343, 0.166, 15.635], [5.798, 6.813, 7.011], [8.763, 5.773, 10.154], [4.536, 1.378, 8.834], [9.944, 0.983, 7.127], [3.575, 8.362, 7.459], [4.783, 10.229, 15.633], [6.461, 5.6, 6.182], [3.153, -0.412, 11.872], [6.073, 9.755, 6.852], [4.741, 1.422, 12.774], [9.519, 5.755, 8.746], [6.605, 8.215, 6.7], [3.15, 3.108, 7.218], [6.627, 10.364, 8.268], [1.504, 2.949, 9.146], [10.481, 7.232, 6.856], [5.298, 0.461, 22.525], [9.196, 6.327, 15.509], [1.796, 7.182, 23.914], [1.793, 8.436, 22.331], [10.542, 7.056, 20.527], [7.044, 4.598, 22.814], [2.061, 9.624, 18.774], [1.798, 5.711, 22.527], [7.044, 3.223, 24.284], [8.792, 8.438, 22.332], [10.545, 4.6, 22.814], [5.297, 1.931, 23.916], [7.016, 4.187, 16.63], [5.41, 3.129, 16.97], [1.829, 2.935, 20.193], [10.451, 9.558, 20.467], [8.795, 5.714, 22.524], [10.722, 1.762, 20.182], [7.04, 4.275, 20.698], [1.799, 3.185, 22.334], [3.537, 4.35, 20.549], [3.539, 7.04, 20.462], [10.601, 5.683, 19.088], [1.807, 8.198, 20.199], [3.584, 0.398, 19.165], [3.547, 0.783, 24.342], [3.545, 3.224, 24.293], [4.963, 6.897, 18.407], [8.771, 8.267, 20.153], [10.541, 0.785, 24.342], [3.547, 6.035, 24.342], [6.819, 1.701, 20.286], [8.728, 1.4, 18.571], [5.3, 3.042, 20.278], [4.135, 5.739, 10.57], [7.045, 8.475, 24.29], [8.796, 0.466, 22.516], [5.296, 5.713, 22.523], [3.597, 9.561, 20.73], [10.543, -0.652, 22.815], [6.969, 0.328, 18.814], [7.044, 6.032, 24.341], [10.545, 6.034, 24.34], [5.302, 8.438, 22.329], [5.293, 3.186, 22.333], [3.545, -0.651, 22.814], [7.003, 7.041, 20.079], [10.622, 4.362, 20.666], [1.794, 0.461, 22.531], [3.509, 5.583, 18.886], [5.297, 7.182, 23.914], [9.019, 6.932, 18.49], [3.546, 8.476, 24.283], [8.795, 1.932, 23.91], [5.252, 8.157, 20.143], [7.076, 9.554, 20.635], [8.796, 3.19, 22.328], [7.05, 0.782, 24.339], [8.795, 7.183, 23.915], [10.544, 3.226, 24.286], [7.048, -0.654, 22.814], [3.519, 1.783, 20.632], [6.642, 1.189, 16.9], [8.641, 8.098, 16.638], [7.098, 5.761, 18.47], [0.772, 4.877, 15.742], [1.795, 1.934, 23.919], [8.358, 9.366, 18.407], [3.546, 4.596, 22.819], [10.54, 8.476, 24.287], [1.816, 6.77, 18.645], [6.826, 1.082, 14.344], [3.712, 4.36, 16.998], [0.38, 6.687, 14.272], [4.848, 2.609, 15.127], [2.137, 1.714, 18.386], [7.251, 9.335, 15.815], [10.256, 7.656, 12.456], [4.923, 1.888, 18.524], [6.384, 3.462, 13.084], [9.086, 4.062, 15.906], [10.371, 2.569, 16.708], [4.996, 7.84, 16.019], [10.597, 8.688, 17.383], [10.662, 0.353, 18.406], [2.822, 0.182, 14.202], [8.77, 2.92, 20.12], [1.88, 3.169, 16.468], [5.502, 4.394, 18.744], [5.363, 5.121, 12.229], [1.64, 4.27, 18.626], [9.305, 3.9, 13.675], [9.992, 8.706, 15.04], [5.22, 9.665, 18.701]]}, "run_times": ["melt and quench of 2 cells with the learned potential PET-MAD, 64 runs (166 atoms): 2,033 to 5,588 s each on 4 vCPUs (AMD EPYC, Intel Xeon).", "r²SCAN relaxation, 128 runs (166 atoms): 487 to 14,001 s each on 16 vCPUs (AMD EPYC, Intel Xeon).", "HSE06 single point, 4 runs (166 atoms): 531 to 1,068 s each on 16 vCPUs (AMD EPYC, Intel Xeon)."]}